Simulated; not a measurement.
{"formula": "RbHSeO4", "space_group": "P1", "property": "electronic permittivity and Born charges", "method": {"name": "HSE06 perturbation theory, with the ions held, on the structure from r²SCAN", "program": "dft", "known_error": "In our tests of HSE06 on 19 crystals without moments, the electronic permittivity was typically 2% from the measured one, and at worst 35% too low, but no tested crystal was molecular or hydrogen-bonded."}, "notes": ["The indices and the reflectance, at normal incidence, hold well below the gap and above the vibrations, and the polarisability is by Clausius and Mossotti's relation. A single permittivity is a mean over directions, and the single index and the reflectance follow from the mean electronic permittivity. The principal indices are listed lowest first, and the birefringence is their spread.", "Tensors have x along a and y in the plane of a and b, and a Born tensor is that of the atom at its site's listed position, with a row for each direction of the field. An element's sites are numbered in the structure's order.", "The structure's stability wasn't tested in HSE06.", "The remaining notes are on the crystal's structure and ground state.", "The gap in r²SCAN is typically 20 to 30% too narrow, by our tests."], "structure": {"cell": {"a": 4.617, "b": 7.559, "c": 10.604, "alpha": 69.17, "beta": 78, "gamma": 89.4}, "sites": [["Rb", "1a", 0, 0, 0], ["Rb", "1a", 0.1477, 0.3322, 0.3402], ["Rb", "1a", 0.5763, 0.761, 0.6707], ["H", "1a", 0.1231, 0.3748, 0.6787], ["H", "1a", 0.4371, 0.3845, 0.9862], ["H", "1a", 0.7098, 0.7003, 0.356], ["Se", "1a", 0.2726, 0.8432, 0.3348], ["Se", "1a", 0.5848, 0.2514, 0.6674], ["Se", "1a", 0.8719, 0.507, 0.0056], ["O", "1a", 0.038, 0.6936, 0.8786], ["O", "1a", 0.0446, 0.7368, 0.2797], ["O", "1a", 0.1022, 0.3446, 0.0611], ["O", "1a", 0.1042, 0.9061, 0.461], ["O", "1a", 0.288, 0.3599, 0.7325], ["O", "1a", 0.4807, 0.0121, 0.2083], ["O", "1a", 0.4957, 0.6669, 0.4095], ["O", "1a", 0.5061, 0.1931, 0.5445], ["O", "1a", 0.6279, 0.069, 0.7991], ["O", "1a", 0.6509, 0.4052, 0.9317], ["O", "1a", 0.6622, 0.5526, 0.1316], ["O", "1a", 0.8641, 0.4133, 0.6079]], "relaxed_in": "r²SCAN", "starting_structure": "a measured one from the Crystallography Open Database"}, "values": {"electronic_permittivity": 2.32, "refractive_index": 1.52, "principal_refractive_indices": [1.499, 1.514, 1.552], "birefringence": 0.053, "reflectance_below_the_gap": 0.043, "electronic_polarisability_Å3_per_formula_unit": 8.19, "electronic_permittivity_tensor": [[2.41, 0.01, -0.01], [0.01, 2.25, 0], [-0.01, 0, 2.29]], "born_charges_e": [{"site": "Rb1", "mean": 1.25, "tensor": [[1.14, -0.01, 0.02], [0.02, 1.28, -0.01], [0, 0.02, 1.35]]}, {"site": "Rb2", "mean": 1.25, "tensor": [[1.13, 0.01, 0.02], [-0.02, 1.28, 0.02], [0.01, -0.01, 1.35]]}, {"site": "Rb3", "mean": 1.25, "tensor": [[1.14, 0.01, -0.06], [0, 1.3, 0], [-0.07, 0, 1.32]]}, {"site": "H1", "mean": 0.87, "tensor": [[2.0, 0.09, 0.86], [0.03, 0.22, -0.04], [0.24, -0.02, 0.4]]}, {"site": "H2", "mean": 0.82, "tensor": [[1.82, -0.04, -0.8], [-0.01, 0.26, -0.04], [-0.21, -0.03, 0.39]]}, {"site": "H3", "mean": 0.82, "tensor": [[1.81, 0.05, -0.8], [0.01, 0.26, 0.03], [-0.21, 0.03, 0.4]]}, {"site": "Se1", "mean": 3.11, "tensor": [[3.45, 0.01, 0.26], [0.04, 2.94, -0.02], [-0.02, 0.07, 2.95]]}, {"site": "Se2", "mean": 3.13, "tensor": [[3.4, 0.03, -0.28], [0.02, 2.96, -0.04], [0.01, -0.03, 3.03]]}, {"site": "Se3", "mean": 3.1, "tensor": [[3.44, -0.01, 0.26], [-0.04, 2.92, 0.03], [-0.02, -0.06, 2.95]]}, {"site": "O1", "mean": -1.22, "tensor": [[-1.07, -0.08, 0.21], [-0.1, -1.19, 0.28], [0.2, 0.3, -1.4]]}, {"site": "O2", "mean": -1.41, "tensor": [[-2.02, -0.45, 0.04], [-0.33, -1.19, -0.08], [-0.07, -0.11, -1.03]]}, {"site": "O3", "mean": -1.41, "tensor": [[-2.02, 0.44, 0.04], [0.32, -1.19, 0.08], [-0.07, 0.12, -1.03]]}, {"site": "O4", "mean": -1.22, "tensor": [[-1.07, 0.07, 0.21], [0.1, -1.2, -0.29], [0.21, -0.3, -1.4]]}, {"site": "O5", "mean": -1.4, "tensor": [[-2.27, 0.4, -0.17], [0.35, -1.03, -0.1], [0.08, -0.1, -0.89]]}, {"site": "O6", "mean": -1.19, "tensor": [[-1.14, -0.08, 0.2], [-0.13, -1.07, 0.3], [0.28, 0.22, -1.37]]}, {"site": "O7", "mean": -1.35, "tensor": [[-2.14, 0.43, 0.09], [0.36, -1.01, 0.15], [-0.14, 0.12, -0.91]]}, {"site": "O8", "mean": -1.22, "tensor": [[-1.12, -0.1, -0.17], [-0.14, -1.16, -0.25], [-0.25, -0.26, -1.37]]}, {"site": "O9", "mean": -1.21, "tensor": [[-1.06, 0.04, -0.17], [0.06, -1.14, 0.29], [-0.17, 0.28, -1.44]]}, {"site": "O10", "mean": -1.36, "tensor": [[-2.16, -0.43, 0.1], [-0.36, -1.01, -0.14], [-0.14, -0.12, -0.91]]}, {"site": "O11", "mean": -1.19, "tensor": [[-1.14, 0.08, 0.2], [0.13, -1.07, -0.3], [0.28, -0.22, -1.36]]}, {"site": "O12", "mean": -1.42, "tensor": [[-2.12, -0.45, -0.05], [-0.31, -1.14, 0.14], [0.05, 0.12, -1.02]]}]}, "ground_state": {"method": "r²SCAN", "program": "dft", "energy_above_hull_meV_per_atom": 0, "magnetic_order": "none"}, "run_times": {"this_property": ["HSE06 single point (21 atoms, 12 k-points): 14 s on 16 vCPUs (AMD EPYC).", "HSE06 DFPT permittivity and Born charges with their ground state (21 atoms, 12 k-points, further k-points of its own for the field's response): 2.8 min on 16 vCPUs (Intel Xeon).", "Together these used 48 vCPU-minutes."]}}